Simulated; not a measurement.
{"formula": "Eu2InSbO7", "space_group": "Imma", "property": "Mössbauer parameters", "of": {"nucleus": "121Sb"}, "method": {"name": "r²SCAN", "program": "dft", "known_error": "In our tests its isomer shifts missed 16 measured ones by 0.5 mm/s on average, and its quadrupole couplings missed 83 measured ones of various elements, three of them Sb's, by 10% in the median."}, "notes": ["The parameters are for atoms at rest. Velocities are for the γ ray of 37.13 keV. The coupling is eQVzz, for the ground level's tabulated quadrupole moment Q of −543 mb (Stone, IAEA, INDC(NDS)-0833, 2021).", "The hyperfine field rests on the calculated magnetic order, leaves out its orbital and dipolar parts, and isn't given as a value. At Sb in Pd₂MnSb it was 15% too large (Phys. Rev. C 13, OSTI 7362589).", "The isomer shift is against InSb, from the density at the nucleus by a straight line that is fitted to the measured shifts of 16 sites. In our tests that line put InSb itself at +0.47 mm/s, and not at zero. How well it ranks similar crystals hasn't been tested.", "Spin–orbit coupling is left out, which can move the gradients at and beside Eu, In and Sb. In our tests it moved some heavy elements' by next to nothing, and Bi's in Bi₂Se₃ by over half.", "The gradients are those of the magnetic state, whose order, uneven filling of the orbitals or slight distortion can give a site a gradient or an asymmetry that the structure's symmetry forbids.", "The remaining notes are on the crystal's structure and ground state.", "r²SCAN puts Eu's filled 4f levels too high, which narrows the gap of a compound of divalent Eu or closes it, and its volume can be 5% too small. It also binds trivalent Eu too weakly, by about 0.6 eV for each Eu atom beyond its usual error, in our test against measurement.", "Beside the open 4f shell of trivalent Ce, Eu or Yb, the gap in r²SCAN usually opens at the 4f levels, and was 4 to 8 times too narrow in our tests on five oxides.", "r²SCAN can choose the wrong magnetic order, or give one to a crystal that really has none."], "caution": "The crystal's structure or ground state is in some doubt; see the notes after the results.", "structure": {"cell": {"a": 7.361, "b": 7.543, "c": 10.523}, "sites": [["Eu", "4a", 0, 0, 0], ["Eu", "4c", 0.25, 0.25, 0.25], ["In", "4d", 0.25, 0.25, 0.75], ["Sb", "4b", 0, 0, 0.5], ["O", "4e", 0, 0.25, 0.1292], ["O", "4e", 0, 0.25, 0.4349], ["O", "4e", 0, 0.25, 0.8539], ["O", "16j", 0.1982, 0.0271, 0.6246]], "relaxed_in": "r²SCAN", "starting_structure": "a guess, made by putting other elements into another crystal's structure, and relaxing or resizing it with learned potentials"}, "values": {"sites": {"Sb": {"isomer_shift_mm_per_s": 8.01, "quadrupole_coupling_mm_per_s": -5.13, "Vzz_1e21_V_per_m2": 11.7, "asymmetry": 0.37, "Vzz_axis": "along b", "contact_hyperfine_field_T": null}}}, "ground_state": {"method": "r²SCAN", "program": "dft", "energy_above_hull_meV_per_atom": 0, "magnetic_order": "ferromagnetic"}, "notes_on_the_results": {"notes": ["At Sb the calculation gives a contact hyperfine field of +6.8 T, counted as positive along the crystal's net spin moment.", "By Löwdin's projections, Sb's valence shell holds 0.97 s and 1.75 p electrons, of which the p orbital along the axis of Vzz holds 0.58 electrons, and the two across it 0.59 each on average. These counts move charge from anions to cations, so they compare only between sites with like neighbours, and to about 0.03 electron. In our tests an imbalance of under 0.2 electron followed the gradient poorly. In a few test crystals an s electron was worth about −19 mm/s of shift, and a p electron +1.", "The remaining notes are on the crystal's structure and ground state.", "Its Eu has a moment of about 6 μB, which marks it as trivalent, or nearly so. The real trivalent ion has no moment in its ground state, since its orbital moment, which is left out here, cancels its spin. r²SCAN also puts its one empty majority-spin 4f level at or just above the Fermi level, which closes any real gap or makes it far too narrow."]}, "run_times": {"this_property": ["r²SCAN single point with electric field gradients (22 atoms, 128 k-points, spin-polarised): 92 s on 16 vCPUs (Intel Xeon).", "r²SCAN single point (22 atoms, 128 k-points, spin-polarised): 74 s on 16 vCPUs (Intel Xeon).", "Together these used 44 vCPU-minutes."]}}